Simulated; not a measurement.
{"formula": "K2PbMgCl6", "space_group": "P2_1/c", "property": "relaxed structure and formation energy", "method": {"name": "r²SCAN+rVV10", "program": "dft"}, "notes": ["A learned potential took the relaxation's first steps, and DFT finished it. No distortion of lower symmetry was looked for, except any that an order of spins or orbitals brings, so the crystal may be unstable against one.", "The values with spin–orbit coupling rest on a further run, with no atom moved. All the others leave it out. In our tests on four compounds of Pb, formation energies lay 0.12 eV per atom below measured enthalpies on average without the coupling, and 0.03 below with it.", "The hull is built from a list of measured and predicted phases of these elements, in the same method. Most of those were relaxed by a learned potential and then loosely by DFT, which in a few left the potential's cell as it was.", "Without spin–orbit coupling, which lowers free atoms of Tl, Pb, Bi and Po, the cohesive energy is too high.", "A label such as Cl1 counts that element's sites, in the structure's order.", "The formation energy is relative to bcc K, fcc Pb, hcp Mg and Cl₂ molecules.", "Our list of phases has no other structure of this formula, so none was compared.", "Without spin–orbit coupling, the gap in r²SCAN+rVV10 of a halide of Tl or Pb is typically about 10% too narrow.", "With spin–orbit coupling a gap in r²SCAN+rVV10 is usually too narrow, so it needn't be nearer the real one than the gap without."], "values": {"formation_energy_eV_per_atom": -2.024, "energy_above_hull_meV_per_atom": 27, "cohesive_energy_eV_per_atom": 3.49, "band_gap_eV": 4.58, "gap_is_direct": false, "least_direct_gap_eV": 4.72, "density_g_per_cm3": 3.2, "volume_Å3_per_atom": 27.12, "magnetic_order": "none", "formation_energy_with_spin_orbit_eV_per_atom": -1.992, "band_gap_with_spin_orbit_eV": 3.88, "least_direct_gap_with_spin_orbit_eV": 3.93, "dimensions_of_bonding": 3, "is_polar": false, "nearest_neighbours_Å": {"Mg–Cl": 2.5, "Pb–Cl": 2.86, "K–Cl": 3.09}, "neighbours": {"K": "8 Cl at 3.09 to 3.62 Å [1 more Cl at 4.16 Å]", "Pb": "6 Cl (2 at 2.86 and 4 at 2.87 Å) [PbCl₆ octahedron]", "Mg": "6 Cl (2 at 2.50, 2 at 2.51 and 2 at 2.53 Å) [MgCl₆ octahedron]", "Cl1": "1 Mg at 2.50 Å, 1 Pb at 2.86 Å and 2 K at 3.09 and 3.10 Å", "Cl2": "1 Mg at 2.51 Å, 1 Pb at 2.87 Å and 3 K (1 at 3.09, 1 at 3.30 and 1 at 3.62 Å)", "Cl3": "1 Mg at 2.53 Å, 1 Pb at 2.87 Å and 3 K (1 at 3.12, 1 at 3.32 and 1 at 3.53 Å)"}, "lowest_mixture_of_other_formulas": [{"formula": "KMgCl3", "space_group": "Pnma", "share_of_atoms": 0.417, "formation_energy_eV_per_atom": -2.292, "structure_is_from": "Alexandria"}, {"formula": "KPb2Cl5", "space_group": "P2_1/c", "share_of_atoms": 0.4, "formation_energy_eV_per_atom": -1.688, "structure_is_from": "the Materials Project"}, {"formula": "K4MgCl6", "space_group": "R-3c", "share_of_atoms": 0.183, "formation_energy_eV_per_atom": -2.296, "structure_is_from": "Alexandria"}], "energy_above_that_mixture_meV_per_atom": 27}, "structure": {"cell": {"a": 7.06, "b": 7.495, "c": 12.419, "beta": 124.37}, "sites": [["K", "4e", 0.2799, 0.0792, 0.7526], ["Pb", "2a", 0, 0, 0], ["Mg", "2d", 0.5, 0, 0.5], ["Cl", "4e", 0.1632, 0.0265, 0.2686], ["Cl", "4e", 0.2591, 0.6783, 0.0515], ["Cl", "4e", 0.3832, 0.2129, 0.0543]], "relaxed_in": "r²SCAN+rVV10", "before_relaxation": {"source": "a calculated one from the Alexandria database", "space_group": "P2_1/c", "cell": {"a": 7.269, "b": 7.575, "c": 12.683, "beta": 124.53}, "sites": [["K", "4e", 0.2739, 0.0684, 0.752], ["Pb", "2a", 0, 0, 0], ["Mg", "2d", 0.5, 0, 0.5], ["Cl", "4e", 0.1689, 0.0271, 0.2686], ["Cl", "4e", 0.2666, 0.6851, 0.0499], ["Cl", "4e", 0.373, 0.2184, 0.0532]]}}, "notes_on_the_results": {"notes": ["Through its 6 Cl, Pb shares corners with 6 Mg. Through its 6 Cl, Mg shares corners with 6 Pb. That count leaves out K.", "No moments survive from a start with parallel spins.", "The band gap is indirect, from Γ to the zone-boundary point k = (0.5, 0, 0). The least direct gap lies at the zone-boundary point k = (0.5, 0, 0). Here k is in the reciprocal axes of the conventional cell."], "on_the_method": {"known_error": "On compounds with a large volume per atom in our tests, it missed measured formation enthalpies by 0.06 eV per atom and volumes by 1.7% on average. Its competing phases and elements may have used any of our builds. Put on one zero, their energies agreed within 0.13 meV per atom in nine of ten, but about one magnetic run in fifty ended in another state."}}, "run_times": {"relaxation_and_ground_state": ["The learned potential PET-MAD, first guess at the structure, which DFT may not use (20 atoms): 9 s on 4 vCPUs (AMD EPYC).", "r²SCAN+rVV10 single point, 2 runs (20 atoms): 6 s (24 k-points, spin-polarised) and 22 s (72 k-points) on 16 vCPUs.", "r²SCAN+rVV10 single point (20 atoms, 12 k-points): 23 s on 4 vCPUs (Intel Xeon).", "r²SCAN+rVV10 relaxation (20 atoms, 24 k-points, 5 steps): 12 s on 16 vCPUs (Intel Xeon).", "r²SCAN+rVV10 single point with band energies, 3 runs (20 atoms, 24 k-points): from 8 s (bands at 10 k-points) to 29 s (bands at 54 k-points) on 16 vCPUs (Intel Xeon), summing to 55 s.", "r²SCAN+rVV10+SOC single point with band energies, 2 runs (20 atoms, 12 k-points): 16 s (bands at 12 k-points) and 45 s (with a search for the band edges over many further k-points) on 16 vCPUs (Intel Xeon).", "Together these used 44 vCPU-minutes."]}}